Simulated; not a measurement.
{"formula": "BaCu2GeS4", "space_group": "P3_121", "property": "point defect", "of": {"defect": "Cu on Ba's site"}, "method": {"name": "r²SCAN supercell at one k-point, searched from several starting structures in PBEsol, corrected for its size, and set against HSE06's band edges", "program": "VASP 6.6.1, with our DFT code for the band edges and the permittivity, and pydefect 0.10.1 for the correction"}, "notes": ["Charges from +1 to −3 were calculated, in a supercell of 72 atoms whose images lie 10.8 Å apart. There, at one mean-value k-point, away from Γ, VASP relaxed 19 defect structures with PBEsol, and then, with r²SCAN, the best at each charge that the defect held. A relaxation stops, often at its first step in the second functional, once it is predicted to gain under 4 meV more in the first or 8 meV in the second, and that gain is counted. One that runs out of steps may have up to 50 meV left. The size correction (after Kumagai and Oba) uses a static permittivity of 10.3 to 10.4 by axis.", "Only the nearest neighbours are listed, so longer bonds may be left out.", "The remaining notes are on the crystal's structure and ground state.", "A measured crystal that otherwise matches it is reported with a distortion to a lower symmetry, which the calculated one lacks.", "r²SCAN puts Cu's and Ag's filled d levels too high, so such a compound's gap is typically 0.6 to 1.1 eV too narrow, and can close."], "caution": "Some of these results are doubtful; see the notes after them.", "structure": {"cell": {"a": 6.229, "c": 15.446}, "sites": [["Ba", "3a", 0.4318, 0, "1/3"], ["Cu", "6c", 0.0684, 0.4218, 0.4221], ["Ge", "3b", 0.2886, 0, "5/6"], ["S", "6c", 0.0461, 0.5306, 0.0528], ["S", "6c", 0.0944, 0.7632, 0.498]], "relaxed_in": "r²SCAN", "starting_structure": "a measured one from the Crystallography Open Database"}, "values": {"host_band_gap_eV": 2.39, "stable_charges": [0, -1, -3], "further_charges_may_be_stable": true, "transition_levels": [{"charges": "0/-1", "above_valence_band_eV": null, "below_conduction_band_eV": null}, {"charges": "-1/-3", "above_valence_band_eV": 2.12, "below_conduction_band_eV": 0.26}], "formation_energy_with_fermi_level_at_valence_band_top_eV": {"0": null, "-1": 2.51, "-2": 4.84, "-3": 6.76}, "formation_energy_with_fermi_level_in_mid_gap_eV": 1.32, "growth_for_these_energies": {"favours_the_defect": "most", "chemical_potentials_from_elements_at_0_K_eV": {"Cu": 0.0, "Ba": -4.32}, "in_equilibrium_with": ["solid Cu₃GeS₄ from Alexandria"]}, "opposite_growth": {"chemical_potentials_from_elements_at_0_K_eV": {"Cu": 0.0, "Ba": -4.27}, "in_equilibrium_with": ["elemental Cu", "solid Ba₂GeS₄ (structure by analogy)"], "adds_to_formation_energy_eV": 0.05}}, "ground_state": {"method": "r²SCAN", "program": "our DFT code", "energy_above_hull_meV_per_atom": 0, "magnetic_order": "none"}, "notes_on_the_results": {"notes": ["Aligned by the mean electrostatic potential, HSE06's valence-band top lies 0.67 eV below r²SCAN's, and its conduction-band bottom 0.24 eV above r²SCAN's, whose gap is 1.48 eV with the supercell's settings. Unless it is said below, a deep level stays put while those edges move, so its depth changes by that edge's shift.", "The level (0/−1) is shallow: no deeper state of its hole was found by a search that began in PBEsol, and a hydrogen-like model with a calculated band mass of 0.77 free-electron masses binds it by roughly 0.098 eV. The level (−1/−3) takes more than one electron at once (negative U), and there the charge −2 lies 0.20 eV higher. It isn't clear whether one of its orbitals shifts with a band edge from r²SCAN to HSE06, which leaves its acceptor level (between 0.10 and 0.76 eV above the valence-band top) unsettled.", "At a charge of −1, it has 3 S at 2.28 to 2.41 Å and 3 Cu at 2.58 to 3.35 Å, where Ba had 8 S at 3.16 to 3.25 Å and 6 Cu at 3.44 to 3.81 Å (of which 3 Cu are now 4.04 to 4.21 Å away and 5 S are now 3.45 to 4.38 Å away), and lies 1.5 Å off the site. At a charge of −3, it has 3 S at 2.25 to 2.31 Å and 3 Cu at 2.44 to 3.49 Å, where Ba had 8 S at 3.16 to 3.25 Å and 6 Cu at 3.44 to 3.81 Å (of which 3 Cu are now 4.03 to 4.26 Å away and 5 S are now 3.51 to 4.65 Å away), and lies 1.6 Å off the site, and one S atom has moved 1.4 Å towards the defect's site.", "At a charge of −3 the defect can capture a hole from the valence-band top, which frees 1.93 eV. Its luminescence isn't settled, since with the atoms held the charge of −2 didn't stay on the defect, so these numbers are only for information. The atoms then move, by 10.5 amu^½ Å in mass-weighted distance, and give 0.77 eV to phonons, so the emission peaks at 1.15 eV. Of that relaxation, 0.09 eV is the correction for the cell's size, mostly for the ions' polarisation beyond it. The motion and its forces are only those within the cell. By the forces that set off that motion, the phonons' mean energy is 6 meV, and so the Huang–Rhys factor is 120. That makes the band 0.17 eV wide at half its height in the cold, and 0.47 eV at 300 K. The two states' parabolas cross 0.43 eV up, which is the classical barrier to capture without light. Any error in HSE06's gap passes into these energies. This capture is at the level (−2/−3), 1.93 eV above the valence-band top and 0.46 eV below the conduction-band bottom. That isn't among the levels above, since the state at a charge of −2 misses being stable by 0.20 eV where it comes nearest. In that state, with one unpaired electron and 74% of the atoms' spin on one Ge and four S, it has 3 S at 2.26 to 2.37 Å and 3 Cu at 2.55 to 3.39 Å, where Ba had 8 S at 3.16 to 3.25 Å and 6 Cu at 3.44 to 3.81 Å (of which 3 Cu are now 4.06 to 4.21 Å away and 5 S are now 3.47 to 4.41 Å away), and lies 1.5 Å off the site.", "Where Cu has a partly filled d or f shell, its levels are less sure, since r²SCAN misplaces such a shell. That near the conduction-band bottom, and at so high a charge, (−1/−3) may not lie in the gap at all, given the error of the correction for the cell's size.", "These numbers aren't settled, and are only for information. With the Fermi level at the valence-band top, the formation energy came out at 2.42 eV at a charge of 0. Counted from the valence-band top, the runs put the level (0/−1) at 0.10 eV.", "With the Fermi level at the valence-band top, the formation energy is 2.62 eV at a charge of +1. By these runs that charge is never stable, and in a larger cell the defect may not keep it.", "With the Fermi level less than 0.13 eV below the conduction-band bottom its energy is below zero, so it would form until it had pushed the Fermi level back.", "The remaining notes are on the crystal's structure and ground state.", "The crystal's relaxation began in space group P3_1 with 24 atoms in the primitive cell, and ended within 0.03 Å of the higher symmetry of space group P3_121."], "on_the_method": {"known_error": "This sort of defect wasn't checked systematically, but donors' levels deeper than 0.1 eV were 0.4 eV from measured ones on average, and anion vacancies' 0.6 eV; formation energies were 0.5 eV off for Schottky and Frenkel pairs, nearly all in halides, and a like calculation of neutral oxygen vacancies was 0.8 eV off."}}, "run_times": {"this_property": ["Our DFT code, r²SCAN single point (24 atoms, 36 k-points): 27 s on 4 vCPUs (Intel Xeon Platinum 8259CL).", "Our DFT code, HSE06 single point with band energies (24 atoms, 36 k-points, bands at 1 k-point): 4.3 min on 16 vCPUs (AMD EPYC).", "Our DFT code, r²SCAN single point with band energies (24 atoms, 50 k-points, bands at 4 k-points): 38 s on 4 vCPUs (Intel Xeon Platinum 8488C).", "Our DFT code, r²SCAN DFPT Γ-point phonons, permittivity and Born charges with their ground state (24 atoms, 50 k-points, further k-points of its own for the field's response): 4.0 min on 16 vCPUs (AMD EPYC).", "pydefect, finite-size charge corrections, 28 runs: 2 to 6 s each on 4 vCPUs, summing to 67 s.", "Its runs, timed or not, include those on the perfect crystal, and any on an element, but not those behind its hull of competing phases."]}}